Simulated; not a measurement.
{"formula": "Tc3Pd", "space_group": "P6_3/mmc", "property": "electric field gradients and quadrupole couplings", "method": {"name": "r²SCAN", "program": "our DFT code", "known_error": "In our tests on 74 crystals, 83 quadrupole couplings of various elements lay typically 10% from the measured ones, and within 25% four times in five, though small ones can be far off."}, "notes": ["The gradients are for atoms at rest. Vzz is the tensor's principal value of largest size. A coupling is the size of eQVzz/h, for the isotope's tabulated quadrupole moment Q (Stone, IAEA, INDC(NDS)-0833, 2021).", "The gradient at Pd is what is left of large parts that cancel. In our repeats of gradients over 0.3 × 10²¹ V/m² that passed our other checks, our DFT code's and VASP's sizes differed by over a quarter at 3 of 36 sites of Pd and 12 of 55 of Pt."], "caution": "Some of these results are doubtful; see the notes after them.", "values": {"sites": {"Tc": {"Vzz_1e21_V_per_m2": -3.58, "asymmetry": 0.79, "isotope": "99Tc", "quadrupole_coupling_size_MHz": 11.2, "highest_NQR_line_MHz": 1.76}, "Pd": {"Vzz_1e21_V_per_m2": -1.17, "asymmetry": 0.0, "Vzz_axis": "along c", "isotope": "105Pd", "quadrupole_coupling_size_MHz": 18.6, "highest_NQR_line_MHz": 5.58}}}, "structure": {"cell": {"a": 5.499, "c": 4.36}, "sites": [["Tc", "6h", 0.8423, 0.6846, 0.25], ["Pd", "2c", "1/3", "2/3", 0.25]], "relaxed_in": "r²SCAN", "starting_structure": "a calculated one from the Materials Project"}, "ground_state": {"method": "r²SCAN", "program": "our DFT code", "energy_above_hull_meV_per_atom": 0, "magnetic_order": "none"}, "notes_on_the_results": {"notes": ["By Löwdin's projections, Pd's d orbitals hold 9.09 electrons, and dxy + dx²−y² − (dxz + dyz)/2 − dz² is −0.01, with z along the axis of Vzz. These counts move charge from anions to cations, so they compare only between sites with like neighbours, and to about 0.03 electron. A positive imbalance makes Vzz more positive, but uneven p orbitals, which aren't counted, often outweigh it.", "At Tc, a coarser mesh of k-points may change the gradient by up to a quarter, or by 0.04 × 10²¹ V/m² where it is small."]}, "run_times": {"this_property": ["Our DFT code, r²SCAN single point with electric field gradients (8 atoms, 4,275 k-points): 16 s on 16 vCPUs (Intel Xeon).", "Our DFT code, r²SCAN single point with electric field gradients (8 atoms, 2,160 k-points): 79 s on 4 vCPUs (Intel Xeon).", "Our DFT code, r²SCAN single point (8 atoms, 972 k-points): 37 s on 4 vCPUs (Intel Xeon).", "Together these used 12 vCPU-minutes."]}}